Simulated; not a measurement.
{"material": "amorphous Ge₁₈As₁₁Te₅₃Se₁₈", "family": "selector and phase-change alloys", "design": {"base": "Te", "second": "Ge", "second_percent": 18, "third": "As", "third_percent": 11, "fourth": "Se", "fourth_percent": 18}, "nominal_atomic_percent": {"As": 11.0, "Ge": 18.0, "Se": 18.0, "Te": 53.0}, "method": "A learned potential (a NEP) cooled 6 melts of about 100 atoms (starting temperature 1200 K) at 0.7 K/ps, under 0.3 GPa, and another, PET-MAD, annealed them. r²SCAN+rVV10 then relaxed each glass's atoms and volume at 0 K. The melts were cooled under a load, which was chosen to bring six trial glasses near their measured densities. So fast a quench leaves more disorder than a real glass has, and the composition may really crystallise or unmix. VASP then calculated the cells in r²SCAN+rVV10 at one k-point, without spin. A cell counts as relaxed if no force is over 0.15 eV/Å. A learned potential proposes how the ions follow a strain or a field, and directions in which it slides are pinned. That can leave one cell's modulus a fifth too high. The moduli are Voigt's averages, an upper bound. Neighbours are counted within 0.4 Å of the sum of their covalent radii but not across four-membered rings, and their means are over the atoms. The mean bond length averages each kind of bond's median. The formation energy is from the elements' crystals and molecules, whose runs had their own cutoff and k-meshes, with no correction. The electrons' responses are plain r²SCAN's. The spectrum is of independent electrons on a finer mesh, with the empty bands raised by HSE06's shift. Tauc's line is fitted where α is 100,000 to 400,000 per cm. The index is at 1550 nm, from that spectrum alone. The index leaves out the defects' absorption, below the Tauc gap or under 0.25 eV in r²SCAN. A nearly gapless cell's index can be a fifth from the others'.", "check_against_measurements": {"summary": "Against measurements on chalcogenide films and glasses, this method's mean error, and its root-mean-square error in a change, were: density 3% low and 4% (32 cases, and 1 with no value); Young's modulus 14% low and 20% (32 cases); index 7% high and 11% (18 cases); dielectric constant κ 4% high and 24% (8 cases, and 2 with no value); Tauc gap 22% low and 29% (27 cases). Over amorphous materials of all sorts, they were 1% high and 2% for 50 bond lengths, and 1% high and 13% for 53 coordination numbers. Between like materials the Tauc gap did no better than predicting no change. There were too few cases to judge dielectric constant κ. No formation energy or thermal conductivity was compared.", "properties": {"density": {"bar": "met", "least_change_taken_as_resolved": "10%"}, "Young's modulus": {"bar": "missed, with an error in a change of 20%, against a bar of 13% and 44% for predicting no change", "least_change_taken_as_resolved": "22%"}, "refractive index": {"bar": "missed, with an error in a change of 11%, against a bar of 3.5% and 22% for predicting no change", "least_change_taken_as_resolved": "13%"}, "mean bond length": {"bar": "missed, with an error in a change of 2.7% among films, against a bar of 2% and 22% for predicting no change", "least_change_taken_as_resolved": "4%"}, "mean coordination number": {"bar": "missed, with an error in a change of 13% (15% among films), against a bar of 10% and 69% for predicting no change", "least_change_taken_as_resolved": "17%"}}, "failed": {"Tauc gap, between like materials": "an error in a change of 29%, against a bar of 9% and 24% for predicting no change"}}, "remarks": ["Tauc's line is fitted to the cells' mean r²SCAN spectrum of independent electrons, raised by that much, where α is 100,000 to 400,000 cm⁻¹."], "density_g_per_cm3": {"mean": 5.141, "standard_error": 0.029, "cells": 6}, "youngs_modulus_gpa": {"mean": 19.24, "standard_error": 0.648, "cells": 6}, "refractive_index": {"mean": 3.713, "standard_error": 0.13, "cells": 4}, "static_dielectric_constant": {"mean": 20.62, "standard_error": 4.338, "cells": 2}, "tauc_gap_ev": {"mean": 0.894, "standard_error": 0.059, "cells": 4}, "mean_coordination": {"mean": 2.517, "standard_error": 0.013, "cells": 6}, "mean_bond_length_angstrom": {"mean": 2.605, "standard_error": 0.005, "cells": 6}, "formation_energy_ev_per_atom": {"mean": 0.018, "standard_error": 0.004, "cells": 6}, "reuss_lower_bound_on_youngs_modulus_gpa": 17.76, "neighbours": {"As": {"As": {"number": 0.364, "median_distance_angstrom": 2.504}, "Ge": {"number": 0.318, "median_distance_angstrom": 2.496}, "Se": {"number": 0.485, "median_distance_angstrom": 2.421}, "Te": {"number": 1.833, "median_distance_angstrom": 2.653}}, "Ge": {"As": {"number": 0.194, "median_distance_angstrom": 2.496}, "Ge": {"number": 0.074, "median_distance_angstrom": 2.539}, "Se": {"number": 1.537, "median_distance_angstrom": 2.394}, "Te": {"number": 2.009, "median_distance_angstrom": 2.629}}, "Se": {"As": {"number": 0.296, "median_distance_angstrom": 2.421}, "Ge": {"number": 1.537, "median_distance_angstrom": 2.394}, "Te": {"number": 0.204, "median_distance_angstrom": 2.589}}, "Te": {"As": {"number": 0.381, "median_distance_angstrom": 2.653}, "Ge": {"number": 0.682, "median_distance_angstrom": 2.629}, "Se": {"number": 0.069, "median_distance_angstrom": 2.589}, "Te": {"number": 1.006, "median_distance_angstrom": 2.816}}}, "spectrum": {"note": "Near and below the gap it includes the defect states that so fast a quench leaves.", "photon_energy_ev": [0.4, 0.9, 1.4, 1.9, 2.4, 2.9, 3.4, 3.9], "epsilon_2": [0.0, 0.237, 4.924, 10.1, 13.066, 13.054, 11.611, 10.2]}, "notes_on_the_results": {"remarks": ["Cell 1 gave no response to a field. The electrons didn't reach self-consistency.", "Cell 4 gave no response to a field. The electrons didn't reach self-consistency.", "HSE06's highest filled and lowest empty levels at Γ, which may be a defect's, lie 1.14, 0.96, 1.31, 0.93 eV apart in the cells. It puts the six levels on each side of the gap 0.38 eV further apart, on average, than r²SCAN does.", "The cells' own indices are 3.509, 3.887, 3.457, 3.970, and those cells' mean density is 5.122 g/cm³."]}, "run_times": ["melt and quench on a learned NEP in LAMMPS, and an anneal on PET-MAD-S 1.6, 6 runs (98 to 102 atoms): 779 to 1,312 s each on 4 vCPUs (AMD EPYC).", "r²SCAN+rVV10 relaxation in VASP, 6 runs (98 to 102 atoms): 653 to 2,266 s each on 16 vCPUs (AMD EPYC, Intel Xeon).", "r²SCAN response to a field in VASP, with no result, 2 runs: 5,026 to 12,415 s each on 16 vCPUs (AMD EPYC, Intel Xeon).", "r²SCAN+rVV10 elastic constants in VASP, 6 runs (98 to 102 atoms): 843 to 1,527 s each on 16 vCPUs (AMD EPYC, Intel Xeon).", "HSE06 levels in VASP, 4 runs (98 to 102 atoms): 166 to 310 s each on 16 vCPUs (AMD EPYC, Intel Xeon).", "r²SCAN optical spectrum in VASP, 4 runs (98 to 102 atoms): 466 to 955 s each on 16 vCPUs (AMD EPYC, Intel Xeon).", "r²SCAN response to a field in VASP, 2 runs (98 to 102 atoms): 1,123 to 3,655 s each on 16 vCPUs (AMD EPYC, Intel Xeon).", "r²SCAN+rVV10 force constants in VASP, 2 runs (98 to 102 atoms): 541 to 807 s each on 16 vCPUs (AMD EPYC, Intel Xeon)."]}